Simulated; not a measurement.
{"material": "P4/mmm TiAl(110) on P6₃/mmc Ti(10-11)", "family": "joints between two conductors", "design": {"substrate": "Ti", "film": "TiAl", "fit": 1}, "method": "One abrupt interface between two stoichiometric slabs in vacuum, at 0 K, with the film strained to the substrate. Indices are on the axes of each space group's standard setting. Each crystal was relaxed beforehand in r²SCAN+rVV10 in VASP. The learned potential PET-MAD ranked its faces and endings, and with D3 chose the arrangement, and but for magnetic metals and some other magnets set the film's thinning and inner displacements and each slab's far face, which DFT holds as they are. r²SCAN+rVV10 in our DFT code (PAW, 480 eV, dipole correction) relaxed up to 6 Å on each side of the interface, and the same atoms of each slab alone, for up to three pairs of endings. The values are those of the pair with the highest work of separation less the cost of its two cuts, which is the potential's less what the bare slabs gain in DFT.", "check_against_measurements": {"summary": "The works were compared with published values for 30 pairs. The 6 pairs of solid elements, whose values rest on estimated surface energies, were 0.27 J/m² off (root mean square), but the 24 of a metal on a carbide, nitride or boride, mostly measured as liquid drops and then raised by 28% (the median by which the solid metals' calculated surface energies exceed their liquids' measured surface tensions), were 1.3 J/m² too high on average, and their differences hardly beat predicting none (1.15 against 1.26 J/m²). The work functions of 41 faces, nearly all of elements, were 0.31 eV off, and 0.11 eV too low on average. Works between other compounds, and the distance, are unchecked. About a fifth of the library was added after this comparison: most of its magnets, ordered alloys and semimetals, every crystal of over 24 atoms, and those with Pr, Nd or a noble gas.", "properties": {"work of separation": {"bar": "missed, with an error in a change of 1.18 J/m², against a bar of 0.45 and 1.44 for predicting no change", "least_change_taken_as_resolved": "1.45 J/m²"}, "contact potential": {"bar": "missed, with an error in a change of 0.41 eV, against a bar of 0.30 and 0.82 for predicting no change", "least_change_taken_as_resolved": "0.45 eV"}}}, "warnings": ["Nothing tests how far the two crystals would react in time, or whether this interface could be grown. Other faces, endings or oxygen contents can give very different values."], "caution": "Some of these results are doubtful; see the notes after them.", "substrate": {"formula": "Ti", "space_group": "P6_3/mmc", "lattice_lengths_A": [2.93, 2.93, 4.638], "face": "(10-11)", "cells_in_the_ending": 1, "outer_planes_before_relaxing": "Ti, Ti at 0.4 Å, Ti at 2.2 Å, Ti at 2.6 Å", "bare_work_function_eV": 4.04}, "film": {"formula": "TiAl", "space_group": "P4/mmm", "lattice_lengths_A": [2.806, 2.806, 4.061], "face": "(110)", "cells_in_the_ending": 1, "outer_planes_before_relaxing": "TiAl, TiAl at 2.0 Å", "on_the_relaxed_bare_face": "each element's outermost atom lies at a depth of 0.0 Å for Al and 0.0 Å for Ti", "note": "The lattice lengths are the unstrained crystal's, and the bare levels the strained film's.", "bare_work_function_eV": 4.24}, "fit": "3 cells of TiAl(110) on 3 of Ti(10-11), with [1-11] along [2-1-1-3], in 46.5 Å² and 72 atoms; the film is strained by −0.1% and −3.8% in the plane and +2.1% along its normal", "values": {"work_of_separation_J_per_m2": 3.87, "shortest_distance_across_A": 2.68, "contact_potential_eV": 0.19}, "standard_errors": {}, "definitions": {"work_of_separation_J_per_m2": "The energy to part the interface into two relaxed slabs, with the film still strained.", "shortest_distance_across_A": "The shortest distance between an atom of the substrate and one of the film.", "contact_potential_eV": "The film's work function less the substrate's, on the bare faces that join."}, "search": ["the learned potential PET-MAD, with D3's dispersion, relaxed 32 placings, and has a work of separation of 4.28 J/m² for this one", "Ti ends, before relaxing and in one cell of its face, in Ti, Ti at 0.4 Å, Ti at 2.2 Å, Ti at 2.6 Å", "TiAl ends, before relaxing and in one cell of its face, in TiAl, TiAl at 2.0 Å", "TiAl's (110) is (100) on the fcc-like axes that are often used for it"], "other_endings": [], "bonding": "shortest distance across 2.68 Å (Ti–Ti, the film's atom first); contacts within 1.17 times their covalent radii and 0.7 Å of both atoms' shortest: Ti–Ti 25.8 per nm² at 2.68–3.21 Å, Al–Ti 25.8 per nm² at 2.75–3.17 Å", "structure": {"cell_A": [[1.465, 5.286, 0.0], [-8.79, 0.0, 0.0], [0.0, 0.0, 38.4]], "symbols": "Ti Ti Ti Ti Ti Ti Ti Ti Ti Ti Ti Ti Ti Ti Ti Ti Ti Ti Ti Ti Ti Ti Ti Ti Ti Ti Ti Ti Ti Ti Ti Ti Ti Ti Ti Ti Ti Al Ti Al Ti Al Ti Al Ti Al Ti Al Ti Al Ti Al Ti Al Ti Al Ti Al Ti Al Ti Al Ti Al Ti Al Ti Al Ti Al Ti Al", "substrate_atoms": 36, "positions_from_the_learned_potential_A": [[-5.87, 5.17, 7.53], [-4.41, 2.74, 7.92], [-5.86, 1.01, 9.56], [-5.86, 3.88, 9.99], [-4.4, 2.24, 11.82], [-4.39, 5.09, 12.19], [-5.86, 3.46, 14.05], [-4.36, 1.0, 14.41], [-4.38, 4.84, 16.37], [-5.62, 2.39, 16.56], [-4.28, 0.85, 18.54], [-3.61, 3.55, 18.81], [-2.94, 5.17, 7.53], [-1.48, 2.74, 7.92], [-2.93, 1.01, 9.56], [-2.93, 3.88, 9.99], [-1.47, 2.24, 11.82], [-1.46, 5.09, 12.19], [-2.93, 3.46, 14.05], [-1.42, 0.97, 14.38], [-1.46, 4.64, 16.34], [-2.75, 2.18, 16.57], [-1.47, 0.43, 18.62], [-0.89, 3.07, 18.69], [-0.01, 5.17, 7.53], [-7.34, 2.74, 7.92], [0.0, 1.01, 9.56], [-0.0, 3.88, 9.99], [-7.33, 2.24, 11.82], [-7.32, 5.09, 12.19], [0.0, 3.46, 14.05], [-7.28, 1.04, 14.38], [-7.38, 4.57, 16.24], [0.12, 2.05, 16.55], [-7.04, 1.7, 18.81], [-6.22, 4.36, 18.63], [-6.96, 1.87, 30.87], [-0.85, 2.75, 30.85], [-5.25, 2.75, 28.86], [0.86, 3.63, 28.88], [-6.96, 1.87, 26.84], [-6.22, 4.51, 26.84], [-5.25, 2.74, 24.84], [0.86, 3.63, 24.84], [-6.96, 1.85, 22.85], [-6.23, 4.5, 22.82], [-5.29, 2.7, 20.81], [0.87, 3.66, 20.77], [-1.59, 0.11, 30.87], [-4.27, 0.99, 30.85], [0.13, 0.99, 28.86], [-2.56, 1.87, 28.88], [-1.58, 0.11, 26.84], [-0.85, 2.75, 26.84], [0.13, 0.99, 24.84], [-2.56, 1.87, 24.84], [-1.58, 0.13, 22.85], [-0.84, 2.77, 22.82], [0.12, 1.01, 20.81], [-2.56, 1.89, 20.77], [-3.54, 3.63, 30.87], [-6.23, 4.51, 30.85], [-1.83, 4.51, 28.86], [-5.98, 0.11, 28.88], [-3.54, 3.63, 26.84], [-4.27, 0.99, 26.84], [-1.83, 4.52, 24.84], [-5.98, 0.1, 24.84], [-3.54, 3.63, 22.84], [-4.27, 0.98, 22.83], [-1.81, 4.55, 20.79], [-6.0, 0.05, 20.78]], "relaxed_positions_A": [[-5.87, 5.17, 7.53], [-4.41, 2.74, 7.92], [-5.86, 1.01, 9.56], [-5.86, 3.88, 9.99], [-4.4, 2.24, 11.82], [-4.39, 5.09, 12.19], [-5.86, 3.46, 14.05], [-4.34, 1.0, 14.41], [-4.38, 4.81, 16.37], [-5.67, 2.37, 16.57], [-4.3, 0.87, 18.61], [-3.64, 3.55, 18.91], [-2.94, 5.17, 7.53], [-1.48, 2.74, 7.92], [-2.93, 1.01, 9.56], [-2.93, 3.88, 9.99], [-1.47, 2.24, 11.82], [-1.46, 5.09, 12.19], [-2.93, 3.46, 14.05], [-1.42, 1.01, 14.38], [-1.48, 4.66, 16.34], [-2.75, 2.18, 16.61], [-1.46, 0.44, 18.63], [-0.98, 3.09, 18.74], [-0.01, 5.17, 7.53], [-7.34, 2.74, 7.92], [0.0, 1.01, 9.56], [-0.0, 3.88, 9.99], [-7.33, 2.24, 11.82], [-7.32, 5.09, 12.19], [0.0, 3.46, 14.05], [-7.28, 1.02, 14.38], [-7.33, 4.7, 16.25], [0.12, 2.23, 16.54], [-7.11, 1.54, 18.83], [-6.26, 4.18, 18.65], [-6.99, 1.84, 30.95], [-0.88, 2.72, 30.93], [-5.28, 2.72, 28.94], [0.83, 3.6, 28.96], [-6.99, 1.84, 26.92], [-6.25, 4.48, 26.92], [-5.28, 2.71, 24.91], [0.83, 3.6, 24.91], [-6.99, 1.81, 22.91], [-6.27, 4.46, 22.88], [-5.35, 2.63, 20.85], [0.83, 3.61, 20.83], [-1.62, 0.08, 30.95], [-4.3, 0.96, 30.93], [0.1, 0.96, 28.94], [-2.59, 1.84, 28.96], [-1.61, 0.08, 26.92], [-0.88, 2.72, 26.92], [0.1, 0.96, 24.91], [-2.59, 1.85, 24.91], [-1.62, 0.11, 22.92], [-0.87, 2.75, 22.88], [0.07, 0.97, 20.89], [-2.57, 1.88, 20.82], [-3.57, 3.6, 30.95], [-6.26, 4.48, 30.93], [-1.86, 4.48, 28.94], [-6.01, 0.08, 28.96], [-3.57, 3.6, 26.92], [-4.3, 0.96, 26.92], [-1.86, 4.49, 24.92], [-6.01, 0.07, 24.91], [-3.57, 3.6, 22.88], [-4.3, 0.95, 22.88], [-1.82, 4.55, 20.85], [-6.05, -0.01, 20.84]], "largest_force_eV_per_A": 0.048}, "notes_on_the_results": {"warnings": ["The joined cell has rearranged, moving an atom of Ti in Ti by 1.3 Å, and another search could end elsewhere."]}, "run_times": ["structure search with the learned potential PET-MAD and D3 (72 atoms): 104 s on 16 vCPUs (AMD EPYC).", "r²SCAN+rVV10 relaxation of a slab in our DFT code, 3 runs (36 to 72 atoms): 29 to 190 s each on 16 vCPUs (AMD EPYC, Intel Xeon).", "r²SCAN+rVV10 single point of a slab in our DFT code, 3 runs (36 to 72 atoms): 17 to 123 s each on 16 vCPUs (AMD EPYC, Intel Xeon)."]}